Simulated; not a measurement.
{"formula": "C11H17NO6", "space_group": "P2_1", "property": "spin–orbit splittings at the band edges", "method": {"name": "r²SCAN with spin–orbit coupling", "program": "dft", "known_error": "In our tests on 11 semiconductors with no atom heavier than tellurium, r²SCAN's split-off energies were typically 5% under the measured ones (in Carrier and Wei, arXiv:cond-mat/0403409), while its gaps are usually too narrow, and its spin splittings have had only one test against measurement (Sakano et al., arXiv:1205.3005)."}, "notes": ["The bands, and so the gap, were made self-consistent with spin–orbit coupling, with no atom moved.", "Coordinates of k are in the reciprocal axes of the conventional cell.", "The remaining notes are on the crystal's structure and ground state.", "In a crystal of molecules, the gap in r²SCAN+rVV10 was typically 35 to 45% narrower than by G₀W₀ in our tests."], "structure": {"cell": {"a": 5.676, "b": 15.705, "c": 6.621, "beta": 97.77}, "sites": [["C", "2a", 0.0091, 0, 0.4236], ["C", "2a", 0.0178, 0.7319, 0.0794], ["C", "2a", 0.0457, 0.7811, 0.2863], ["C", "2a", 0.0872, 0.8744, 0.0179], ["C", "2a", 0.1097, 0.4233, 0.688], ["C", "2a", 0.1594, 0.6514, 0.0686], ["C", "2a", 0.1764, 0.3598, 0.5244], ["C", "2a", 0.264, 0.7569, 0.4315], ["C", "2a", 0.2889, 0.1778, 0.169], ["C", "2a", 0.3284, 0.4476, 0.8363], ["C", "2a", 0.3573, 0.0533, 0.6164], ["H", "2a", 0.0527, 0.3649, 0.3835], ["H", "2a", 0.0911, 0.6017, 0.16], ["H", "2a", 0.1465, 0.6302, 0.9108], ["H", "2a", 0.1895, 0.2001, 0.2891], ["H", "2a", 0.2457, 0.6917, 0.4831], ["H", "2a", 0.2812, 0.7995, 0.5629], ["H", "2a", 0.2616, 0.1094, 0.145], ["H", "2a", 0.2806, 0.4855, 0.9624], ["H", "2a", 0.2924, 0.1164, 0.5692], ["H", "2a", 0.3217, 0.0401, 0.7709], ["H", "2a", 0.3461, 0.663, 0.1234], ["H", "2a", 0.358, 0.3696, 0.4936], ["H", "2a", 0.4237, 0.762, 0.3573], ["H", "2a", 0.4144, 0.3892, 0.8977], ["H", "2a", 0.4528, 0.4834, 0.7577], ["H", "2a", 0.4773, 0.1903, 0.2128], ["H", "2a", 0.4548, 0.5471, 0.3966], ["O", "2a", 0.0968, 0.9379, 0.9153], ["O", "2a", 0.1016, 0.5626, 0.5382], ["O", "2a", 0.117, 0.7945, 0.9459], ["O", "2a", 0.1612, 0.2781, 0.6164], ["O", "2a", 0.2234, 0.2239, 0.9835], ["O", "2a", 0.2398, 0.9886, 0.4829], ["N", "2a", 0.0548, 0.8697, 0.2173]], "relaxed_in": "r²SCAN+rVV10", "starting_structure": "a measured one from the Crystallography Open Database"}, "values": {"r²SCAN_gap_without_the_coupling_eV": 5.21, "r²SCAN_gap_with_the_coupling_eV": 5.21, "valence_top_at": "Γ", "conduction_bottom_at": "zone-boundary point k = (0, 0, 0.5)", "valence_spin_splitting_meV": 0, "valence_spin_splitting_coefficient_α_eV_Å": "under 0.05", "conduction_spin_splitting_meV": 0, "conduction_spin_splitting_coefficient_α_eV_Å": "under 0.05"}, "ground_state": {"method": "r²SCAN+rVV10", "program": "dft", "energy_above_hull_meV_per_atom": 203, "magnetic_order": "none"}, "notes_on_the_results": {"notes": ["Without the coupling, neither edge is a threefold level that lies clear of the other bands, so no split-off energy is given.", "Spins at the valence edge: the band's two branches lie within 1 meV of each other. Near Γ they have no splitting that is linear in k, or one with a coefficient under 0.05 eV Å.", "Spins at the conduction edge: the band's two branches lie within 1 meV of each other. Near the zone-boundary point k = (0, 0, 0.5) they have no splitting that is linear in k, or one with a coefficient under 0.05 eV Å."]}, "run_times": {"this_property": ["r²SCAN single point, 2 runs (70 atoms): 20 s (16 k-points) and 31 s (72 k-points) on 16 vCPUs (Intel Xeon).", "r²SCAN single point with band energies, 2 runs (70 atoms, 16 k-points): 44 s (bands at 41 k-points) and 82 s (bands at 63 k-points) on 16 vCPUs (Intel Xeon).", "r²SCAN+SOC single point with band energies (70 atoms, 16 k-points, with a search for the band edges over many further k-points): 2.8 min on 16 vCPUs (Intel Xeon).", "Together these used 93 vCPU-minutes."]}}